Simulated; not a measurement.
{"formula": "Ba5GeBi2", "space_group": "Pnma", "property": "Bader charges", "method": {"name": "r²SCAN+rVV10, with Bader's analysis of the density", "program": "our DFT code", "known_error": "In our tests on over 100 crystals, our DFT code's and VASP's mean charges of an element differed by 0.01 e in the median, and by about 0.3 e at most, in perchlorates, where our DFT code's match a calculation with all the electrons."}, "notes": ["Sites are numbered by element in the order of the structure's list, and are given only where an element's atoms differ by 0.05 e or more.", "A Bader charge is not an oxidation state: in a salt it's usually smaller, and in an alloy it also counts how the atoms share the space.", "Our own script averages the atoms' charges, and gives any maximum of the density on a bond between two like atoms of a non-metal or metalloid to those atoms.", "The values leave out spin–orbit coupling.", "The remaining notes are on the crystal's structure and ground state.", "Without spin–orbit coupling, the gap in r²SCAN+rVV10 of a compound of Pb, Bi or Po can be far wider than the real one, as it is in PbTe and Bi₂Te₃.", "With spin–orbit coupling a gap in r²SCAN+rVV10 is usually too narrow, so it needn't be nearer the real one than the gap without."], "caution": "The crystal's structure or ground state is in some doubt; see the notes after the results.", "structure": {"cell": {"a": 14.163, "b": 10.52, "c": 8.98}, "sites": [["Ba", "4c", -0.0001, 0.25, 0.0587], ["Ba", "4c", 0.2003, 0.25, 0.6474], ["Ba", "4c", 0.2846, 0.25, 0.1697], ["Ba", "8d", 0.0742, 0.5264, 0.319], ["Ge", "4c", 0.0112, 0.25, 0.4408], ["Bi", "8d", 0.1685, 0.006, 0.9368]], "relaxed_in": "r²SCAN+rVV10", "starting_structure": "a guess, made by putting other elements into another crystal's structure, and relaxing or resizing it with learned potentials"}, "values": {"mean_charges_e": {"Ba": 1.16, "Ge": -2.07, "Bi": -1.86}, "charges_of_unlike_sites_e": {"Ba1": 1.13, "Ba2": 1.19, "Ba3": 1.21, "Ba4": 1.13}, "mean_basin_volumes_Å3": {"Ba": 33.1, "Ge": 49.2, "Bi": 59.8}}, "ground_state": {"method": "r²SCAN+rVV10", "program": "our DFT code", "energy_above_hull_meV_per_atom": 0, "magnetic_order": "none"}, "notes_on_the_results": {"notes": ["The remaining notes are on the crystal's structure and ground state.", "The ground state's band edges weren't searched for again with spin–orbit coupling, so its gap with that may be too wide."]}, "run_times": {"this_property": ["Our DFT code, r²SCAN+rVV10 single point with Bader charges (32 atoms, 36 k-points): 48 s on 16 vCPUs (AMD EPYC)."]}}